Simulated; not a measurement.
{"material": "amorphous Al₆₁Mg₁₇B₁₄Si₈ oxide", "nominal_atomic_percent": {"Al": 24.85, "B": 5.7, "Mg": 6.92, "O": 59.27, "Si": 3.26}, "how_its_cells_were_made": "The learned potential PET-MAD-S 1.6 cooled 6 melts of about 98 atoms (starting temperature 3300 to 3700 K) at 92 to 100 K/ps, with its pressure corrected to DFT's, to 45% of their starting temperature, and then to 300 K in a few ps. VASP, in r²SCAN+rVV10 without spin, then relaxed each glass's atoms and volume at 0 K. Springs kept the hot anions from pairing. So fast a quench leaves more disorder than a real glass has, and the composition may really crystallise or unmix.", "cell": "Number 3 of 6. One cell's values scatter about the glass's.", "atoms_in_the_cell": {"Al": 24, "B": 6, "Mg": 7, "O": 58, "Si": 3}, "structure": {"method": "A learned potential's quench, last relaxed in r²SCAN+rVV10 by our DFT code.", "cubic_cell_side_angstrom": 10.354, "positions_angstrom": {"Al": [[0.13, 1.01, 4.58], [7.16, 7.41, 5.44], [2.39, 9.79, 8.36], [10.13, 0.18, 7.68], [2.93, 6.54, 8.4], [8.42, 0.99, 2.51], [1.29, 2.21, 1.25], [3.03, 3.4, 8.82], [7.71, 8.36, 8.25], [8.17, 5.75, 2.78], [4.71, 8.35, 6.81], [8.29, 6.98, 0.22], [3.66, 8.73, 0.32], [6.79, 9.68, 0.48], [7.73, 1.17, 8.66], [5.39, 0.73, 3.87], [5.53, 7.47, 1.8], [4.84, 1.25, 9.86], [6.25, 3.1, 7.47], [0.36, 2.98, 8.7], [0.15, 4.88, 0.59], [2.31, 0.03, 2.58], [3.13, 0.12, 5.28], [8.21, 5.63, 7.97]], "B": [[4.47, 7.14, 4.42], [8.93, 9.68, 4.96], [9.38, 3.19, 2.58], [6.05, 0.27, 6.65], [1.63, 2.11, 6.56], [0.56, 5.87, 6.65]], "Mg": [[0.53, 7.51, 9.31], [5.38, 6.05, 9.34], [3.08, 5.7, 1.27], [1.03, 7.51, 1.79], [7.94, 3.81, 0.02], [8.64, 4.55, 5.37], [10.01, 9.86, 0.31]], "O": [[9.03, 7.09, 8.83], [7.06, 8.2, 9.91], [9.82, 7.99, 0.74], [4.74, 6.81, 3.17], [9.79, 4.23, 9.46], [3.89, 10.23, 3.62], [7.08, 2.78, 9.04], [9.03, 5.57, 1.21], [7.82, 6.2, 4.43], [1.54, 0.86, 7.38], [9.7, 2.02, 3.35], [2.48, 8.85, 1.65], [5.16, 0.43, 5.62], [0.34, 3.58, 1.79], [5.31, 9.17, 1.31], [7.45, 4.3, 6.96], [1.75, 3.26, 7.53], [2.98, 1.92, 5.75], [4.42, 6.98, 0.5], [2.69, 1.91, 2.29], [8.9, 4.26, 3.42], [4.69, 2.49, 3.77], [9.34, 10.05, 3.71], [3.01, 4.32, 4.59], [1.72, 2.78, 9.96], [1.61, 0.08, 4.27], [0.85, 0.55, 1.43], [9.57, 1.69, 8.51], [3.51, 5.04, 9.13], [6.05, 9.41, 7.32], [4.05, 4.17, 1.69], [7.9, 8.92, 5.29], [7.17, 6.9, 1.82], [4.99, 1.74, 1.18], [8.28, 0.0, 1.04], [2.63, 8.08, 9.24], [7.23, 5.52, 9.58], [3.29, 6.87, 5.05], [6.82, 1.34, 7.03], [9.67, 5.4, 6.86], [5.4, 7.8, 5.23], [5.02, 3.54, 6.24], [0.56, 2.31, 5.71], [7.27, 7.04, 7.14], [4.52, 6.98, 7.8], [8.41, 2.71, 1.61], [0.65, 9.5, 8.85], [9.75, 10.29, 5.94], [3.59, 10.31, 9.66], [4.46, 2.45, 8.64], [0.95, 5.79, 5.33], [8.51, 9.91, 8.3], [6.34, 0.43, 9.58], [3.23, 9.36, 6.73], [6.94, 0.82, 3.34], [1.36, 6.42, 7.63], [1.37, 6.08, 0.32], [1.9, 6.13, 2.91]], "Si": [[3.94, 3.14, 5.16], [4.14, 2.68, 2.15], [2.27, 5.75, 4.41]]}}, "density": {"method": "The volume that VASP's r²SCAN+rVV10 gave after the learned potential's quench.", "known_error": "It was 4% from the measured density (root mean square) in 45 oxide glasses and dense films.", "g_per_cm3": 2.83}, "thermal_conductivity": {"method": "Calculated by the harmonic theory of Allen and Feldman, in r²SCAN+rVV10 without spin, by our plane-wave PAW DFT code. That relaxed the cell's atoms again at its volume, to 0.003 eV/Å, and found its force constants by perturbation theory, at 500 eV and Γ. They were interpolated to 4×4×4 wavevectors, with the long-ranged forces of the Born charges. A mode's diffusivity sums its couplings to the others by the heat flux, and we gave that sum's delta function a Gaussian's standard deviation of 1.6 meV, which is four spacings of the lower half of the modes. The modes have Bose–Einstein statistics, and the structure is frozen at every temperature. Anharmonicity, the long free paths of sound waves, any electrons' heat and a film's interfaces are left out.", "known_error": "It usually reads low, and it failed its check on films. For about 55 bulk oxide glasses at room temperature, it gave a median 0.8 of the measured value, and 0.65 to 1.1 for eight in ten. About a quarter of those were measured as diffusivities, which we multiplied by our own heat capacities. For 19 oxide and nitride films the median was 0.8 too, but that range was 0.5 to 1.6, and it predicted the changes between one laboratory's films no better than assuming none. In–Zn and In–Ga–Zn oxides read 0.45 to 0.75, and no oxide of Hf or Zr could be checked. Other temperatures are nearly unchecked, and the cold values can be much lower still, as Si₃N₄'s was at 100 K.", "at_300_k_w_per_m_k": 1.25, "along_x_y_and_z_at_300_k_w_per_m_k": [1.29, 1.18, 1.29], "by_temperature_w_per_m_k": {"100 K": 0.506, "150 K": 0.782, "200 K": 0.99, "250 K": 1.14, "300 K": 1.25, "400 K": 1.4, "500 K": 1.48, "600 K": 1.53}}, "dielectric_response": {"method": "Perturbation theory in r²SCAN+rVV10 by our DFT code, on a shifted 2×2×2 mesh, with the ions' part from the harmonic modes at Γ. One soft mode can dominate that part in a cell.", "known_error": "These weren't themselves checked against measurements. In 356 oxide cells both constants were a median 2% above those of a method in VASP, whose static constant erred by about 25% against measured oxides. That one was 1.6 to 1.8 times too high for five of nine films with much La or Zr, and only 0.4 to 0.6 of the four highest measured constants, those of Nb₂O₅, SrTa₂O₆, LaLuO₃ and a bismuth borate.", "electronic_dielectric_constant": 2.64, "static_dielectric_constant": 7.32, "mean_born_charges_e": {"Al": 2.71, "B": 2.25, "Mg": 2.0, "O": -1.76, "Si": 3.24}}, "run_times": ["r²SCAN+rVV10 relaxation, perturbation theory with a field and Allen–Feldman sums in our DFT code (98 atoms): 324 s on 16 vCPUs (AMD EPYC)."]}